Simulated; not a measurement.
{"formula": "Ti8WSb2", "space_group": "Immm", "property": "orbital make-up of the electronic states", "method": {"name": "r²SCAN, with Löwdin's projections of the states", "program": "our DFT code", "known_error": "In our tests on 61 crystals, our DFT code and VASP agreed within 0.05 eV on a centre and 1 point on a share nine times in ten, but another choice of orbitals often changes a share by 10 to 60% of itself, and typically moves a centre by 0.1 eV, or by 0.3 for an early metal's d and 0.7 for a metal's p."}, "notes": ["Our DFT code projects the states on free atoms' orbitals, made orthogonal by Löwdin's method, and our own script averages over energy, so counts and shares are approximate.", "A shell's centre is the mean energy of the middle 80% of its filled states, over all its element's atoms, and its marks are the means around their 10% and 90% points. Its count includes its share of the bonds, so a formally empty shell has one too.", "Energies are from the Fermi level, and states are counted down to −17 eV. A shell may have gaps between its marks, so its centre is a mean and needn't be a level. Weight in a distant band can pull a mark far out, and the centre too.", "Densities of states are of both spins, and are converged to about 5%, except beside narrow peaks and in dips. Those at the Fermi level are averaged over about 0.1 eV, so beside a steep edge they take in its tail.", "The rest of the states lies in shells that aren't named, such as most elements' outer s, or in no orbital, as between the atoms. Most metals' empty p shells aren't projected on, so their neighbours' counts and shares take in part of that weight.", "These states are calculated without spin–orbit coupling, which would split Sb 5p and W 5d."], "caution": "The crystal's structure or ground state is in some doubt; see the notes after the results.", "values": {"filled_shells": {"Ti 3d": {"electrons_per_atom": 3.0, "centre_eV": -1.44, "lower_mark_eV": -3.8, "upper_mark_eV": -0.3}, "W 5d": {"electrons_per_atom": 5.2, "centre_eV": -2.08, "lower_mark_eV": -2.9, "upper_mark_eV": -1.0}, "Sb 5s": {"electrons_per_atom": 1.5, "centre_eV": -10.74, "lower_mark_eV": -11.2, "upper_mark_eV": -8.6}, "Sb 5p": {"electrons_per_atom": 3.8, "centre_eV": -4.21, "lower_mark_eV": -5.6, "upper_mark_eV": -2.4}}, "states_at_the_fermi_level_per_eV_per_atom": 0.62, "mean_states_per_eV_per_atom_in_ranges_from_the_fermi_level": {"−1.5 to 0 eV": 1.08, "−0.3 to 0 eV": 0.67, "0 to 0.3 eV": 0.75, "0 to 1.5 eV": 1.07}, "shares_at_the_fermi_level_percent": {"Ti 3d": 85, "W 5d": 3, "Sb 5p": 2, "the rest": 9}, "states_at_the_fermi_level_per_eV_per_atom_of_its_element": {"Ti 3d": 0.73, "W 5d": 0.24, "Sb 5s": 0.008, "Sb 5p": 0.059}}, "structure": {"cell": {"a": 4.661, "b": 6.306, "c": 13.449}, "sites": [["Ti", "4g", 0, 0.2504, 0], ["Ti", "4i", 0, 0, 0.1692], ["Ti", "8l", 0, 0.2394, 0.359], ["W", "2b", 0, 0.5, 0.5], ["Sb", "4j", 0.5, 0, 0.3167]], "relaxed_in": "r²SCAN", "starting_structure": "a calculated one from the Alexandria database"}, "ground_state": {"method": "r²SCAN", "program": "our DFT code", "energy_above_hull_meV_per_atom": 90, "magnetic_order": "antiferromagnetic"}, "notes_on_the_results": {"notes": ["Within 1.5 eV of the Fermi level the density of states, per eV and atom and averaged over about 0.1 eV, is highest (1.52) at −0.75 eV. It stays above half of that from −1.38 to −0.23 eV. Within 1.5 eV of the Fermi level it is lowest (0.62) at the Fermi level.", "The remaining notes are on the crystal's structure and ground state.", "Only some starts reach its moments, and DFT often gives such a metal moments that the real one lacks, so this one's may not be real."]}, "run_times": {"this_property": ["Our DFT code, r²SCAN single point with density of states (11 atoms, 8×8×8 k-mesh, 15×15×15 k-mesh for the density of states, spin-polarised): 4.3 min on 16 vCPUs (AMD EPYC)."]}}